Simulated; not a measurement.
{"property": "binding of a point defect to a dislocation", "host": "SiC", "host_structure": "4H", "dislocation": "basal 90° Shockley partial", "burgers_vector": "1/3⟨1-100⟩, 1.78 Å long", "line": "⟨11-20⟩", "glide_plane": "(0001)", "core": "Si core", "form": "glide set, with the double-period reconstruction", "defect": "Ti in place of Si", "series": ["Substitutes for Si, and its vacancy, at the basal 90° Shockley partial (Si core; double period) in 4H-SiC, by defect", "Ti in place of Si at the dislocations of 4H-SiC, by dislocation"], "definition": "The defect's energy in the perfect crystal less that at its best place found at the core, each over the same cell without it, so that a positive value means attraction. The defect is defined by the atoms added and removed, and may take any shape. The main value has the Fermi level at the middle of each method's own gap, and on each side the charge that HSE06 makes stable there, among those found. The cores' own bands keep their filling.", "cell": "A periodic cell of 896 atoms, 12.3 Å long along the line, has two straight dislocations of opposite sign, joined by a ribbon of single Shockley stacking fault. Each lies 19 Å from the nearest other, and the cell was strained to cancel its mean stress, except along the line. The two cores are chemically unlike. One dislocation takes the defect.", "method": "Plane-wave PAW DFT in our DFT code, at 0 K, with no vibrations or spin–orbit coupling. Every run has a cutoff of 330 eV (the middle of its fade, and below the program's default for many elements) and Gaussian smearing of 0.01 eV. r²SCAN relaxed the structures, at its own lattice. The values in HSE06 and a dielectric-dependent r²SCAN hybrid (15.1% exact exchange, which is 1/ε∞ in r²SCAN) are single points on those. Each supercell's energy follows our DFT code's search for lower electronic states, magnetic ones included. The reference is a perfect supercell of 896 atoms with the same length along the line. Forces are under 0.02 eV/Å, at the k-point (¼, ¼, ¼). Charged cells have Kumagai and Oba's correction, with r²SCAN's static permittivity (a mean of 10.0), and the two cells are aligned by the potential at the atoms farthest from the cores. A charge counts only where our own test finds its carriers bound to the defect, and not spread through the cell or along a core. A carrier that only a hybrid's own relaxation would trap is missed.", "search": "At the core the learned potential PET-MAD made 64 relaxations, from unlike sites and from random leaps. At each charge of the main search another learned potential relaxed 44 starts. DFT relaxed 24 structures: the lowest of those and some sites picked for their strain or bonding, and at other charges its own lowest and some with a bond opened. The perfect crystal was searched likewise, with 8 in DFT.", "known_errors": "This kind of calculation missed its small check against measurements. In Si, r²SCAN binds neutral O 44% and neutral B 90% more strongly than measured, and neutral Au 53% more weakly, though measurements average over sites. A weaker check of sites, mostly against images of nitride alloys, passed with 9 of 10: in eight cases in GaN, AlN and diamond (four from one experiment) r²SCAN puts the solute on the observed side of the core, as its size alone would, and in GaN it picks the dislocation that gathers more Al, but not the one that gathers more Mg. Binding energies in other hosts, and the charge levels, are unchecked. In 15 repeats, a cell with 1.8 times the atoms changed r²SCAN's binding by 0.025 eV (3%) on average, and by up to 0.08 eV (20%) for a charged dopant in GaAs. In 5, a longer line changed it by 0.016 eV (1%) on average. In 29 random cases, two searches from different seeds, one twice as wide and neither with exchanges of atoms, gave main values within 0.05 eV in 25. For a vacancy and an interstitial in SiC they differed by 0.6 and 0.7 eV (19 and 66%). In 6 cases the energy at some charge differed by over 0.1 eV, so the other charges and the levels are less sure. On 67 bindings in 14 semiconductors, r²SCAN in VASP differed by 0.024 eV (2%) on average, and at most by 0.18 eV (43%), for Cu in InP. That leaves out five in which VASP ended in another spin state, and those in which it gave no value. In 58 tests of r²SCAN, PBEsol and RPBE on small cells, these settings gave forces within 0.5% of those at 600 eV with the default cores.", "charge": {"at_the_core": 0, "in_the_perfect_crystal": 0}, "binding_energy_eV": {"r²SCAN": 0.88, "HSE06": 0.86, "dielectric-dependent r²SCAN hybrid": 0.89}, "by_charge": {"+2": {"r²SCAN at the core": "3 C at 2.01–2.07 Å, 0.0 μB", "r²SCAN in the perfect crystal": "leaves holes in a band"}, "+1": {"r²SCAN at the core": "3 C at 2.03–2.05 Å, 1.0 μB", "r²SCAN in the perfect crystal": "not calculated"}, "0": {"r²SCAN at the core": "4 C at 2.04–2.08 Å, 0.0 μB", "r²SCAN in the perfect crystal": "4 C at 2.00–2.02 Å, 0.0 μB", "binding_eV": {"r²SCAN": 0.88, "HSE06": 0.86}}, "−1": {"r²SCAN at the core": "4 C at 2.09–2.14 Å, 1.0 μB", "r²SCAN in the perfect crystal": "4 C at 2.01–2.11 Å, 1.0 μB, and metastable, as freeing carriers to a band gains 0.12 eV"}, "−2": {"r²SCAN at the core": "leaves electrons in a band", "r²SCAN in the perfect crystal": "leaves electrons in a band"}}, "charge_levels": {"about": "Transitions between the charges that count, in eV above the perfect crystal's valence edge, so with no shallow, hydrogen-like ones. HSE06 has only the charges that r²SCAN makes stable in or near its gap, at the core or in the crystal. The core's are given only within the window in which the clean core stays neutral, as judged by the clean array's bands and by opening a bond to trap two carriers.", "r²SCAN": {"crystal's_gap": 2.61, "in_the_perfect_crystal": "none found", "window": [0.48, 2.4], "at_the_core": {"+2/0": 0.65, "0/−1": 2.16}, "binding_eV_with_the_Fermi_level_at_the_window's_ends": [1.22, 1.12]}, "HSE06": {"crystal's_gap": 3.14, "in_the_perfect_crystal": {"0/−1": 3.0}, "window": [0.6, 2.91], "at_the_core": {"+2/0": 0.97, "0/−1": 2.39}, "binding_eV_with_the_Fermi_level_at_the_window's_ends": [1.6, 1.38]}}, "structures_in_r²SCAN": {"about": "Of the main states. Atoms are given in Å from the guest, with z along the line, and at the core y normal to (0001). The crystal's nearest neighbours are 1.89 Å apart. A Löwdin charge depends on its basis, and suits only a comparison of the two places.", "clean_core": {"period_ang": 6.16, "in_6.16_ang_of_line": {"rings_of_3_4_5_or_7_atoms": {"5": 4, "7": 8}, "atoms_without_their_four_usual_neighbours": {"Si bonded to 3 C and 1 Si": 4}}, "shortest_and_longest_bonds_ang": {"Si–C": [1.83, 2.04], "Si–Si": [2.33, 2.33]}, "least_and_greatest_bond_angle_deg": [94, 134]}, "at_the_core": {"ang_from_the_core's_middle": 2.0, "side": "away from the extra half-plane (stretched)", "clean_site's_Voronoi_volume_percent_over_the_crystal's": 8.1, "clean_site's_neighbours": {"C": 4}, "electron's_potential_energy_at_the_clean_site_over_the_far_atoms'_eV": -0.38, "nearest_atoms": "4 C at 2.04–2.08 Å", "ang_off_its_site": 0.04, "host_atoms_that_moved_over_0.3_bonds": 0, "Lowdin_charge_e": 1.2, "moment_added_to_the_cell_muB": 0.0, "atoms": ["Ti 0.00 0.00 0.00", "C 0.58 1.95 0.14", "C 1.94 -0.63 -0.07", "C -1.18 -0.59 1.57", "C -1.19 -0.59 -1.60", "Si -0.46 2.66 -1.23", "Si 1.76 -2.51 -0.07", "Si -1.05 -2.49 1.49", "Si -0.29 0.07 3.08", "C -0.10 -3.10 -0.06", "Si -0.29 0.07 -3.10", "Si -1.06 -2.49 -1.59", "Si 2.80 0.03 1.47", "Si 2.77 0.03 -1.64", "Si 0.25 2.70 1.85", "Si -3.01 0.00 1.46"]}, "in_the_perfect_crystal": {"nearest_atoms": "4 C at 2.00–2.02 Å", "ang_off_its_site": 0.06, "host_atoms_that_moved_over_0.3_bonds": 0, "Lowdin_charge_e": 1.18, "moment_added_to_the_cell_muB": 0.0, "relaxation_volume_from_the_cell's_pressure_ang3": 5.3, "atoms": ["Ti 0.00 0.00 0.00", "C 0.96 -0.61 -1.65", "C 0.96 -0.61 1.65", "C -1.91 -0.61 0.00", "C 0.00 2.02 0.00", "Si -1.80 -2.47 0.00", "Si 0.91 -2.47 1.56", "Si 0.91 -2.47 -1.56", "C 0.00 -3.07 0.00", "Si 0.00 0.06 3.10", "Si 0.00 0.06 -3.10", "Si -2.69 0.06 1.55", "Si -2.69 0.06 -1.55", "Si 2.69 0.06 1.55", "Si 2.69 0.06 -1.55", "Si -0.89 2.59 1.54", "Si -0.89 2.59 -1.55", "Si 1.79 2.59 0.00"]}}, "run_times": ["r²SCAN relaxation of the host alone in the dipole's cell, with a search for lower electronic states, in our DFT code (896 atoms): 516 s on 32 vCPUs (AMD EPYC).", "a search of a defect's sites and shapes, with the learned potential PET-MAD, 2 runs (896 atoms): 236 to 364 s each on 16 vCPUs (AMD EPYC).", "r²SCAN relaxation of the defect in the dipole's cell, with a search for lower electronic states, in our DFT code, 21 runs (896 atoms): 730 to 3,343 s each on 32 vCPUs (AMD EPYC, Intel Xeon).", "relaxations with a learned potential, and not DFT, 9 runs (896 atoms): 8 to 19 s each on one shared H100.", "r²SCAN relaxation of the defect in the dipole's cell, with a search for lower electronic states, in our DFT code, 3 runs (896 atoms): 63 to 87 s each on one H100.", "r²SCAN relaxation of the host after the guest has left, in the dipole's cell, with a search for lower electronic states, in our DFT code, 4 runs (896 atoms): 33 to 41 s each on one H100.", "HSE06 single point of the defect in the dipole's cell, with a search for lower electronic states, in our DFT code (896 atoms): 78 s on one H100.", "HSE06 single point of the host alone in the dipole's cell, with a search for lower electronic states, in our DFT code (896 atoms): 58 s on one H200.", "HSE06 single point of the defect in the dipole's cell, with a search for lower electronic states, in our DFT code, 2 runs (896 atoms): 70 to 147 s each on one H200.", "r²SCAN relaxation of carriers that the clean core traps, in the dipole's cell, with a search for lower electronic states, in our DFT code, 2 runs (896 atoms): 600 to 648 s each on 32 vCPUs (AMD EPYC).", "HSE06 single point of carriers that the clean core traps, in the dipole's cell, with a search for lower electronic states, in our DFT code (896 atoms): 62 s on one H200.", "dielectric-dependent r²SCAN hybrid single point of the defect in the dipole's cell, with a search for lower electronic states, in our DFT code (896 atoms): 87 s on one H200.", "dielectric-dependent r²SCAN hybrid single point of the host alone in the dipole's cell, with a search for lower electronic states, in our DFT code (896 atoms): 86 s on one H100.", "r²SCAN relaxation of the host alone in the perfect supercell, with a search for lower electronic states, in our DFT code (896 atoms): 455 s on 32 vCPUs (AMD EPYC).", "r²SCAN relaxation of the defect in the perfect supercell, with a search for lower electronic states, in our DFT code, 8 runs (896 atoms): 876 to 2,845 s each on 32 vCPUs (AMD EPYC).", "HSE06 single point of the defect in the perfect supercell, with a search for lower electronic states, in our DFT code, 2 runs (896 atoms): 78 to 164 s each on one H100.", "HSE06 single point of the host alone in the perfect supercell, with a search for lower electronic states, in our DFT code (896 atoms): 61 s on one H200.", "dielectric-dependent r²SCAN hybrid single point of the defect in the perfect supercell, with a search for lower electronic states, in our DFT code (896 atoms): 96 s on one H100.", "dielectric-dependent r²SCAN hybrid single point of the host alone in the perfect supercell, with a search for lower electronic states, in our DFT code (896 atoms): 88 s on one H100."]}